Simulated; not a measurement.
{"formula": "Al2SbP", "space_group": "I-42d", "property": "Seebeck coefficient against doping and temperature", "of": {"carriers": "electrons"}, "method": {"name": "Boltzmann equation at a constant relaxation time, on HSE06's bands with spin–orbit coupling, as our own script fitted them to its levels and r²SCAN's", "program": "The DFT code and BoltzTraP2 26.3.1"}, "notes": ["BoltzTraP2 interpolated the bands from 225 k-points that symmetry leaves distinct, and misses further points near the edges by about 1 meV.", "Each mass is that of one parabolic band with as many electrons and the same conductivity or Seebeck coefficient.", "The values without an axis are for grains of all orientations side by side.", "While one sign of carrier conducts, the coefficient depends on how the relaxation time changes with energy, and not on its length. The second set of values has scattering in proportion to the density of states, which in doped crystals missed measurements by more, nearly always falling short, and sometimes had the wrong sign.", "The highest power factor is sought among the dopings of 10¹⁷ to 10²¹ per cm³ that give the coefficient the carriers' own sign, and leave the Fermi level within 0.5 eV of the gap.", "Doping only moves the Fermi level in the static crystal's bands, which is crude at 10²¹ per cm³. Phonon drag and polarons are left out, and whether the crystal can be so doped or so heated isn't calculated.", "The remaining notes are on the crystal's structure and ground state.", "The gap in r²SCAN+rVV10 is typically 20 to 30% too narrow, by our tests."], "caution": "Some of these results are doubtful; see the notes after them.", "values": {"net_doping_per_cm3": [1e+18, 1e+19, 1e+20, 1e+21], "seebeck_coefficient_microvolt_per_K": {"300 K": [-450, -261, -104, -29], "600 K": [-555, -358, -177, -58], "900 K": [-615, -418, -228, -87]}, "seebeck_coefficient_with_scattering_by_density_of_states_microvolt_per_K": {"300 K": [-360, -182, -64, -16], "600 K": [-479, -286, -119, -31], "900 K": [-543, -346, -164, -46]}, "seebeck_coefficient_by_axis_microvolt_per_K": {"a": {"300 K": [-442, -253, -102, -31], "600 K": [-551, -355, -176, -60], "900 K": [-615, -418, -230, -89]}, "c": {"300 K": [-487, -290, -111, -24], "600 K": [-566, -369, -178, -51], "900 K": [-615, -417, -224, -80]}}, "conductivity_over_relaxation_time_1e18_per_ohm_m_s": {"300 K": [0.081, 0.8, 7.6, 57], "600 K": [0.075, 0.74, 7.2, 57], "900 K": [0.07, 0.69, 6.7, 56]}, "conductivity_over_relaxation_time_by_axis_1e18_per_ohm_m_s": {"a": {"300 K": [0.098, 0.95, 8.5, 67], "600 K": [0.086, 0.85, 8.1, 66], "900 K": [0.079, 0.79, 7.6, 66]}, "c": {"300 K": [0.047, 0.49, 5.7, 37], "600 K": [0.052, 0.53, 5.3, 37], "900 K": [0.05, 0.5, 4.9, 37]}}, "undoped_seebeck_coefficient_microvolt_per_K": {"900 K": -339}, "undoped_seebeck_coefficient_with_scattering_by_density_of_states_microvolt_per_K": {"900 K": -576}, "undoped_seebeck_coefficient_by_axis_microvolt_per_K": {"a": {"900 K": -441}, "c": {"900 K": -86}}, "undoped_conductivity_over_relaxation_time_1e18_per_ohm_m_s": {"900 K": 0.0002}, "undoped_conductivity_over_relaxation_time_by_axis_1e18_per_ohm_m_s": {"a": {"900 K": 0.00021}, "c": {"900 K": 0.00017}}, "undoped_carriers_of_each_sign_per_cm3": {"900 K": 1900000000000000.0}, "fermi_level_above_the_conduction_band_bottom_eV": {"300 K": [-0.06, 0.0, 0.11, 0.39], "600 K": [-0.19, -0.07, 0.08, 0.38], "900 K": [-0.34, -0.16, 0.03, 0.37]}, "conductivity_mass_in_electron_masses": {"300 K": [0.35, 0.35, 0.37, 0.49], "600 K": [0.38, 0.38, 0.39, 0.5], "900 K": [0.41, 0.41, 0.42, 0.5]}, "seebeck_mass_in_electron_masses": {"300 K": [0.72, 0.74, 0.81, 0.97], "600 K": [0.8, 0.81, 0.84, 0.98], "900 K": [0.86, 0.86, 0.88, 1.0]}, "highest_power_factor_over_relaxation_time_1e10_W_per_m_K2_s": {"300 K": 8.3, "600 K": 24, "900 K": 44}, "doping_at_that_power_factor_per_cm3": {"300 K": 7e+19, "600 K": 2e+20, "900 K": 4e+20}, "seebeck_coefficient_at_that_power_factor_microvolt_per_K": {"300 K": -124, "600 K": -129, "900 K": -126}, "gap_of_these_bands_eV": 1.7}, "structure": {"cell": {"a": 5.814, "c": 11.541}, "sites": [["Al", "8d", 0.2879, 0.25, 0.125], ["Sb", "4a", 0, 0, 0], ["P", "4b", 0, 0, 0.5]], "relaxed_in": "r²SCAN+rVV10", "starting_structure": "a calculated one from the Alexandria database"}, "ground_state": {"method": "r²SCAN+rVV10", "program": "dft", "energy_above_hull_meV_per_atom": 36, "magnetic_order": "none"}, "notes_on_the_results": {"notes": ["The bands are r²SCAN's, corrected by a fit to HSE06's own levels at 56 k-points. Near the edges the fit misses a point that is left out of it by about 1 meV, on average.", "The bands have a gap of 1.70 eV, against a gap of 1.42 eV in r²SCAN with spin–orbit coupling.", "Within 0.3 eV of their bottom, the conduction bands have minima at Γ (one valley) and at the zone-boundary point k = (0, 0, 1) (one valley, shared by 2 bands, 0.03 eV higher). Here k is in the reciprocal axes of the conventional cell. Valleys with a barrier of under 15 meV between them count as one.", "The undoped values hang on the gap, and the coefficient above all on the assumption that electrons and holes have the same relaxation time. At 900 K they hold only for a perfect crystal, since a real one's defects can outnumber so few carriers. At 900 K the coefficient can be tens of μV/K off, since the sums count no state over 18 kT from the Fermi level. At 300 and 600 K the gap is too wide for the sums to give them."], "on_the_method": {"known_error": "In our only tests with gaps over 1 eV in r²SCAN, on three oxides and TiCoSb, whose gaps reach 2.2 eV, it fell short of all 14 measured coefficients, typically by a third."}}, "run_times": {"this_property": ["r²SCAN single point, 2 runs (8 atoms): 5 s (75 k-points) and 5 s (200 k-points) on 4 vCPUs.", "r²SCAN single point with band energies, 3 runs (8 atoms, 75 k-points): from 6 s (bands at 49 k-points) to 12 s (bands at 6 k-points) on 4 vCPUs, summing to 25 s.", "r²SCAN+SOC single point with band energies, 3 runs (8 atoms, 75 k-points): from 11 s (bands at 27 k-points) to 29 s (bands at 117 k-points) on 16 vCPUs (AMD EPYC), summing to 57 s.", "r²SCAN+SOC single point with band energies, 3 runs (8 atoms, 75 k-points): from 7 s (bands at 6 k-points) to 13 s (bands at 4 k-points) on 4 vCPUs, summing to 30 s.", "Gaussian-process model of a hybrid's correction to the bands, 3 runs: 2 s each on 4 vCPUs (AMD EPYC), summing to 6 s.", "HSE06+SOC single point with band energies, 2 runs (8 atoms, 32 k-points, light settings): 79 s (bands at 20 k-points) and 2.0 min (bands at 28 k-points) on 16 vCPUs (AMD EPYC).", "BoltzTraP2, band interpolation and Boltzmann transport (8 atoms, 20 bands, 225 irreducible k-points): 12 s on 4 vCPUs (AMD EPYC).", "BoltzTraP2, band interpolation and search for valleys (8 atoms, 20 bands, 225 irreducible k-points): 9 s on 4 vCPUs (AMD EPYC).", "Together these used 74 vCPU-minutes."]}}